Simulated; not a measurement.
{"formula": "PuO3", "space_group": "Pm-3m", "property": "magnetic ground state among collinear orders", "method": {"name": "r²SCAN", "program": "dft", "known_error": "On compounds of Ce, Yb and the actinides in our tests, it told rightly whether a magnet has a net moment or is an antiferromagnet in 29 of 41, and gave moments to 30 of 43 that have no magnetic order."}, "notes": ["The moments are spins alone, and a site's is that within a sphere whose radius is about 0.4 of its atom's shortest bond.", "The values with spin–orbit coupling rest on a further run, with no atom moved and the spins started along c. All the others leave it out. A small change in an actinide's spin doesn't show that the coupling matters little.", "The polarisation is averaged over about 0.1 eV.", "A partly filled 5f shell has several states in r²SCAN, and a calculation can end in one that is up to 0.1 eV per atom above the lowest, with another gap and another ranking of the magnetic orders.", "The moments on plutonium are the spins alone, without the orbital moment, which opposes the spin and is usually as large or larger. The real moments on plutonium, and their order, may be quite different, or they may vanish.", "The fillings of the 5f orbitals in these states weren't compared, so some of the difference between them may not be a coupling of the spins.", "r²SCAN can give a metal moments that are too large, or that the real one lacks, and can choose the wrong order."], "caution": "Some of these results are doubtful; see the notes after them.", "structure": {"cell": {"a": 4.091}, "sites": [["Pu", "1a", 0, 0, 0], ["O", "3d", 0.5, 0, 0]], "relaxed_in": "r²SCAN", "starting_structure": "a guess, made by putting other elements into another crystal's structure, and relaxing or resizing it with learned potentials"}, "values": {"magnetic_order": "ferromagnetic", "kind_of_order_is_decided_in_this_method": true, "net_moment_μB_per_formula_unit": 2.0, "magnetisation_T": 0.34, "site_moments_μB": {"Pu": 2.26, "O": -0.24}, "spin_polarisation_at_fermi_level_percent": 100, "whole_band_gap_of_the_insulating_spin_eV": 2.47, "with_spin_orbit": {"sizes_of_spin_moments_μB": {"Pu": 1.97, "O": 0.18}, "net_spin_moment_μB_per_formula_unit": 1.84}, "without_it_on_the_same_k_points": {"sizes_of_spin_moments_μB": {"Pu": 2.26, "O": 0.24}, "net_spin_moment_μB_per_formula_unit": 2.0}, "list_of_orders": [{"order": "parallel spins", "energy_meV_per_magnetic_atom": 0}, {"order": "spins opposed in 1/6 of the Pu–Pu pairs at 4.09 Å", "energy_meV_per_magnetic_atom": 41}, {"order": "spins opposed in 2/3 of the Pu–Pu pairs at 4.09 Å", "energy_meV_per_magnetic_atom": 68}, {"order": "spins opposed in 1/3 of the Pu–Pu pairs at 4.09 Å", "energy_meV_per_magnetic_atom": 79}, {"order": "spins opposed in all of the Pu–Pu pairs at 4.09 Å", "energy_meV_per_magnetic_atom": 264}]}, "ground_state": {"method": "r²SCAN", "program": "dft", "energy_above_hull_meV_per_atom": 231}, "notes_on_the_results": {"notes": ["By their coarse meshes of k-points, the list's energies can be several meV off.", "The pairs that O bridges at over 140° are Pu–O–Pu at 4.09 Å (180°).", "This is the lowest state found from 14 collinear starts. The list's distances and energies, per Pu, are from rougher runs with fewer k-points, on the structure relaxed from parallel spins. With the two compared states relaxed and with the full k-points, the best other state of short period (spins opposed in 2/3 of the pairs at 4.09 Å) lies 64 meV per Pu higher. An order that turns over less often, as with two layers up and two down, or unevenly, as with one spin in four, lies closer to parallel spins, at +41 meV per Pu in the rougher runs, but isn't counted as the best other state. The list leaves out the state without moments, which lies at +627.", "It is a half-metal, with its gap in the minority spin. r²SCAN puts the filled 5f levels of plutonium too high and the empty ones too low, which can close a gap, and then makes its magnetic order and spin polarisation unreliable. Such salts are usually insulators, so the real crystal may well have a gap."]}}